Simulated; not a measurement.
{"formula": "CrTi2Te4", "space_group": "C2/m", "property": "band gap", "method": {"name": "HSE06, without phonons or spin–orbit coupling", "program": "dft", "known_error": "In our tests HSE06 and r²SCAN disagreed on which magnets are half-metals, as on Co₂MnSi and Co₂FeSi, and we have no test of one spin's gap against measurement."}, "notes": ["HSE06 exaggerates a metal's splitting of the spins, and can make a half-metal of one that really has no such gap, or no moments.", "The calculation keeps the crystal's symmetry, so it could miss a gap that needs orbitals or charges to order, or atoms to pair.", "The remaining notes are on the crystal's structure and ground state.", "r²SCAN can give a metal moments that are too large, or that the real one lacks, and can choose the wrong order."], "caution": "The crystal's structure or ground state is in some doubt; see the notes after the results.", "structure": {"cell": {"a": 14.514, "b": 3.891, "c": 7.012, "beta": 116.44}, "sites": [["Cr", "2a", 0, 0, 0], ["Ti", "4i", 0.2559, 0, 0.2986], ["Te", "4i", 0.1109, 0, 0.45], ["Te", "4i", 0.3636, 0, 0.0231]], "relaxed_in": "r²SCAN", "starting_structure": "a calculated one from the Materials Project"}, "values": {"band_gap_eV": 0.0, "gap_of_one_spin_eV": 0.85}, "ground_state": {"method": "r²SCAN", "program": "dft", "energy_above_hull_meV_per_atom": 0, "band_gap_eV": 0.0, "band_gap_with_spin_orbit_eV": 0.0, "magnetic_order": "ferromagnetic"}, "notes_on_the_results": {"notes": ["The valence and conduction bands overlap, by at least 0.05 eV.", "It is a half-metal in HSE06: the minority spin has a gap of 0.85 eV, with the Fermi level about 0.3 eV above the gap's lower edge.", "In r²SCAN it is a half-metal too.", "The remaining notes are on the crystal's structure and ground state.", "Learned potentials relaxed some other structures of this formula and put them higher, and DFT didn't calculate them, so one may still be lower."]}, "run_times": {"this_property": ["HSE06 single point with band energies (7 atoms, 80 k-points, bands at 13 k-points, spin-polarised): 6.9 min on 16 vCPUs (AMD EPYC).", "PBEsol+U single point, 6 runs (7 atoms, 16 k-points, spin-polarised): 4 to 9 s each on 4 vCPUs (Intel Xeon), summing to 38 s.", "PBEsol+U search for the lowest filling of the orbitals (7 atoms, 16 k-points, spin-polarised, light settings): 1.9 min on 4 vCPUs (Intel Xeon 6975P-C).", "HSE06 single point with band energies, with its SCF unconverged, 2 runs (7 atoms, 80 k-points, bands at 13 k-points, spin-polarised): 52 s to 2.8 min each on 16 vCPUs (AMD EPYC).", "Together these used 3.0 vCPU-hours."]}}